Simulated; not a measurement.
{"fragment": "Al(EtCp)(CH3)2", "formula": "AlC9H15", "abbreviations": {"EtCp": "ethylcyclopentadienyl, C7H9"}, "face": "Ni₂Al₃(10-11)", "about": "Part of a network of reactions for the thermal atomic layer deposition of Ni2Al3 on itself. The slab was cut from the crystal at rev-vdW-DF2's lattice (a = 4.023, c = 4.895 Å), and is 8.5 Å thick, with its lowest 56% of atoms held and Al outermost. In rev-vdW-DF2 it had the lowest surface energy of 27 endings of 9 low-index faces that aren't polar, each in its smallest cell, at chemical potentials midway between those of the film's equilibria with its two neighbouring solids. In rev-vdW-DF2's tests of this slab with Cl, CO and an adatom, a finer k-mesh than the energies' moved an energy of adsorption by up to 0.01 eV (0.9%), a wider cell (where the site was the same) by 0.01 eV (0.9%), and more held layers by 0.04 eV (2.9%), where the percentages are of those energies' mean size.", "method": "Plane-wave PAW DFT. rev-vdW-DF2 made the structures and vibrations, from starts that learned potentials proposed, and r²SCAN+rVV10, optB88-vdW and RPBE are single points on those structures. optB88-vdW is close kin to rev-vdW-DF2, so their agreement shows little, and RPBE has no dispersion, so it binds large fragments too weakly. A star marks what is adsorbed. Each fragment is alone in its cell on a clean face, where a film that grows is crowded and rough. Energies are electronic, with no zero-point energy unless they say so. The slab is Al96Ni48, with its lowest 80 atoms held, in a cell of 1.93 nm² by 27.5 Å, with a dipole correction. Its k-mesh is 2×2 shifted for structures and 3×3 for energies, which are extrapolated from a Gaussian smearing of 0.2 eV. Each energy had a search for lower electronic states. rev-vdW-DF2's also tested for a magnet, and the other methods have spin only where it found one. Free molecules and solids were relaxed in rev-vdW-DF2 too, in cells and meshes of their own, and each method has one cutoff for them and the slab. Atoms count as bonded within 1.22 times the sum of their covalent radii plus 0.1 Å, and hollows of different stacking aren't told apart. Wavenumbers are with the slab held still, so by the reduced mass the stretch of a bond to one of its atoms is too low, by up to about half where that atom is much the lighter.", "search": "The learned potential PET-MAD relaxed 112 starts, which were made by docking it at random sites. It then tried 96 changes to the lowest. Another learned potential relaxed 144 more starts. DFT relaxed 4 of the proposed structures.", "known_errors": ["Against 9 binding energies of H, O and small molecules on Ru, Rh and Ir, derived from measurements, the mean absolute error was 0.33 eV (29% of the mean size) in rev-vdW-DF2, 0.49 (43%) in r²SCAN+rVV10, 0.33 (29%) in optB88-vdW and 0.29 (25%) in RPBE. In rev-vdW-DF2, all of them were too strong. RPBE's error is mostly that of NH₃ and two alkanes, which it binds too weakly or not at all. In rev-vdW-DF2, 7 differences between them of over 0.2 eV (0.61 on average) were 25% off, and 100% had the right sign. So rev-vdW-DF2 missed our pass mark (0.2 eV and 25%, with differences under 50% off and 85% right in sign). Trends between faces are barely tested. No measured case had a halogen, a precursor or a large ligand, or was on Mo or a compound.", "In all 26 whole reactions that were checked against tabulated enthalpies (of metal halides, carbonyls and RuO₄), all four methods put the way from the gaseous precursor to the film too far uphill, by a mean 1.6 to 1.9 eV a molecule (47% to 57% of the mean size). Their spread doesn't show this error, and how it's shared among the steps is unknown.", "A random 75 early fragments were searched again, about three times as hard and from another seed. In rev-vdW-DF2 that found a state over 0.1 eV lower (3% of a mean formation energy) in 6 of them, by at most 0.8 eV. The larger ones among them had had about 50 to 65 starts on PET-MAD, where later ones have 112."], "first_starts_that_became_something_else_on_PET-MAD": {"Al(EtCp)(CH3)* + CH3*": 15, "Al(CH3)* + (EtCp)* + CH3*": 3, "Al(EtCp)* + 2 CH3*": 3, "Al(CH3)2* + (EtCp)*": 1, "others": 1}, "adsorption_energy_eV": {"reaction": "Al(EtCp)(CH3)2(g) → Al(EtCp)(CH3)2*", "rev-vdW-DF2": -2.0, "r²SCAN+rVV10": -2.11, "optB88-vdW": -2.05, "RPBE": -0.52, "range": "1.59 eV, 95% of their mean size (0.11 eV without RPBE)", "signs": "agree"}, "formation_energy_eV": {"reaction": "Al(solid) + 9 CH4(g) → Al(EtCp)(CH3)2* + 10.5 H2(g)", "rev-vdW-DF2": 6.2, "r²SCAN+rVV10": 7.09, "optB88-vdW": 5.94, "RPBE": 8.82, "range": "2.88 eV, 41% of their mean size (1.15 eV without RPBE)", "signs": "agree"}, "desorption": {"about": "Whole, by detailed balance with an ideal gas, assuming that every collision sticks with no barrier, on 15 sites a nm². It may react sooner. The adsorbate's atoms vibrate harmonically on a rigid slab, with imaginary modes and those under 50 cm⁻¹ raised to that, which understates the entropy of what is loosely bound.", "°C": [200, 300, 400], "rev-vdW-DF2_zero_point_change_on_adsorbing_eV": -0.05, "free_energy_of_adsorption_at_10_Pa_eV": {"rev-vdW-DF2": [-0.57, -0.27, 0.03], "r²SCAN+rVV10": [-0.68, -0.38, -0.08], "optB88-vdW": [-0.62, -0.32, -0.02]}, "log10_rate_constant_per_s": {"rev-vdW-DF2": [-2.3, 1.4, 4.0], "r²SCAN+rVV10": [-3.5, 0.4, 3.1], "optB88-vdW": [-2.8, 0.9, 3.6], "range": [1.2, 1.0, 0.9]}, "unbound_at_this_structure_or_too_weakly_bound_for_a_rate_in": ["RPBE"]}, "in_rev-vdW-DF2": {"bonded": "Al to 4 Al; C to 1 Al (×3)", "bonds_to_the_slab_Å": {"Al1–Al(s)": [2.67, 3.01, 3.02, 3.13], "C18–Al(s)": [2.09], "C20–Al(s)": [2.15], "C22–Al(s)": [2.07]}, "own_bonds_Å": {"Al1–C2": 1.99, "Al1–C6": 1.99, "C10–C14": 1.54, "C14–C17": 1.5, "C17–C18": 1.49, "Al1–C20": 2.37, "C18–C20": 1.56, "C20–C22": 1.57, "C17–C24": 1.37, "C22–C24": 1.49}, "bader_charge_e": -1.81, "bader_charges_e": {"Al1": 1.77, "C2": -0.7, "C6": -0.7, "C10": 0.03, "C14": 0.05, "C17": -0.08, "C18": -0.54, "C20": -0.8, "C22": -0.55, "C24": -0.16}, "work_function_eV": {"clean": 3.88, "with_it": 3.76}, "largest_move_of_a_slab_atom_Å": 0.28, "wavenumbers_cm-1": "49 51 70 84 91 95 97 107 120 128 141 151 164 195 209 240 278 355 377 457 539 545 566 577 604 614 633 644 693 704 769 777 811 866 875 932 955 958 991 1026 1045 1092 1132 1148 1164 1168 1193 1218 1232 1284 1301 1357 1385 1390 1392 1402 1421 1444 1453 1520 2798 2880 2902 2905 2936 2940 2943 2957 2977 2979 2996 2997 3014 3015 3076", "poses_and_their_eV_above_it_on_the_structures_mesh": [["Al to 4 Al; C to 1 Al (×3)", 0.0], ["Al to 3 Al and 1 Ni; C to 1 Al (×5)", 0.12], ["Al to 3 Al; C to 1 Al (×5)", 0.12], ["Al to 3 Al; C to 1 Al (×4)", 0.28]], "structure_Å": "Al1 0.00 0.00 2.22; C2 -0.67 -1.56 3.25; H3 -0.94 -1.21 4.26; H4 0.12 -2.33 3.36; H5 -1.56 -2.07 2.83; C6 1.17 1.23 3.26; H7 2.16 0.77 3.43; H8 0.70 1.40 4.24; H9 1.35 2.22 2.81; C10 -3.22 4.61 4.65; H11 -3.49 5.58 5.08; H12 -3.64 3.82 5.29; H13 -2.13 4.53 4.67; C14 -3.76 4.49 3.21; H15 -3.36 5.33 2.61; H16 -4.86 4.61 3.21; C17 -3.39 3.19 2.59; C18 -2.01 2.88 2.11; H19 -1.21 3.33 2.71; C20 -1.96 1.32 2.11; H21 -1.60 1.02 3.12; C22 -3.46 0.86 2.06; H23 -3.65 -0.01 2.71; C24 -4.20 2.08 2.49; H25 -5.25 2.07 2.79; Al(s) -0.73 -1.80 -0.09; Al(s) 1.38 1.35 -0.09; Al(s) -1.34 0.89 0.10; Al(s) 1.91 -1.28 0.10; Al(s) -1.93 3.67 0.18; Al(s) -4.15 0.40 0.16"}, "notes_on_the_results": {"doubts": ["It has a ring that lies on the slab, and holds its Al by only one carbon, so it's well on the way to splitting."]}, "run_times": ["a search for a fragment's poses with the learned potential PET-MAD (169 atoms): 2,154 s on 16 vCPUs (AMD EPYC).", "relaxations with a learned potential, and not DFT (169 atoms): 44 s on one shared H100.", "rev-vdW-DF2 relaxation of a slab, 5 runs (144 to 169 atoms): 128 to 936 s each on 16 vCPUs (AMD EPYC, Intel Xeon).", "rev-vdW-DF2 single point on a slab, with a search for lower electronic states, 2 runs (144 atoms): 99 to 707 s each on 16 vCPUs (AMD EPYC, Intel Xeon).", "r²SCAN+rVV10 single point on a slab, with a search for lower electronic states, 2 runs (144 to 169 atoms): 322 to 380 s each on 16 vCPUs (AMD EPYC, Intel Xeon).", "optB88-vdW single point on a slab, with a search for lower electronic states, 2 runs (144 to 169 atoms): 102 to 250 s each on 16 vCPUs (AMD EPYC, Intel Xeon).", "RPBE single point on a slab, with a search for lower electronic states, 2 runs (144 to 169 atoms): 76 to 238 s each on 16 vCPUs (AMD EPYC, Intel Xeon).", "a run of the DFT code that needed more memory (169 atoms): 397 s on 16 vCPUs (AMD EPYC).", "rev-vdW-DF2 single point on a slab, with a search for lower electronic states (169 atoms): 285 s on 32 vCPUs (AMD EPYC).", "rev-vdW-DF2 force constants of an adsorbate by finite differences in the DFT code, 5 runs (169 atoms): 1,067 to 1,447 s each on 16 vCPUs (AMD EPYC, Intel Xeon)."]}